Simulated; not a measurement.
{"formula": "GaAlO3", "space_group": "Pna2_1", "property": "point defect", "of": {"defect": "interstitial H"}, "method": {"name": "HSE06 supercell at one k-point, with the atoms held where r²SCAN left them after a search in PBEsol, and corrected for its size", "program": "VASP 6.6.1, with our DFT code for the band gap and the permittivities, and pydefect 0.10.1 for the correction", "known_error": "Hydrogen's levels were 0.09 eV from measured ones on average in eight semiconductors, though in wide gaps it came out deep where a shallow state is also seen."}, "notes": ["Charges from +1 to −1 were calculated, in a supercell of 80 atoms whose images lie 9.8 Å apart. There, at one mean-value k-point, away from Γ, VASP relaxed eleven defect structures with PBEsol, and then, with r²SCAN, the best at each charge that the defect held. A relaxation stops, often at its first step in the second functional, once it is predicted to gain under 4 meV more in the first or 8 meV in the second, and that gain is counted. One that runs out of steps may have up to 50 meV left. The size correction (after Kumagai and Oba) uses a static permittivity of 13.6 to 15.5 by axis.", "Only its likeliest places were calculated, so a lower one may have been missed. Only the nearest neighbours are listed, so longer bonds may be left out.", "The remaining notes are on the crystal's structure and ground state.", "The gap in r²SCAN is typically 20 to 30% too narrow, by our tests."], "caution": "Some of these results are doubtful; see the notes after them.", "values": {"host_band_gap_eV": 5.28, "stable_charges": [1, -1], "transition_levels": [{"charges": "+1/-1", "above_valence_band_eV": 4.8, "below_conduction_band_eV": 0.48}]}, "structure": {"cell": {"a": 4.94, "b": 8.513, "c": 9.063}, "sites": [["Ga", "4a", 0.1811, 0.1495, 0], ["Ga", "4a", 0.1848, 0.8421, 0.1862], ["Al", "4a", 0.1787, 0.4659, 0.2016], ["Al", "4a", 0.1888, 0.1576, 0.4093], ["O", "4a", 0.0175, 0.6793, 0.0592], ["O", "4a", 0.0301, 0.3359, 0.0597], ["O", "4a", 0.0372, 0.0126, 0.5605], ["O", "4a", 0.1491, 0.8308, 0.8223], ["O", "4a", 0.1511, 0.5073, 0.7909], ["O", "4a", 0.1685, 0.155, 0.7954]], "relaxed_in": "r²SCAN", "starting_structure": "a calculated one from the Materials Project"}, "ground_state": {"method": "r²SCAN", "program": "our DFT code", "energy_above_hull_meV_per_atom": 30, "magnetic_order": "none"}, "notes_on_the_results": {"notes": ["VASP then ran HSE06 on three of the defect's structures and on the perfect cell, with the atoms held. Those are the states that were stable in r²SCAN or might become so, and the hybrid hasn't tested any other charge. The valence-band top is the perfect cell's highest level, moved by r²SCAN's step from its k-point to the true top, and the gap of 5.3 eV is HSE06's by our DFT code.", "As the Fermi level rises through the gap, the defect's charge goes from +1 to −1. (+1/−1) lies 4.80 eV above the valence-band top and 0.48 eV below the conduction-band bottom. It takes more than one electron at once (negative U), and there the charge 0 lies 0.46 eV higher by a hydrogen-like estimate.", "Counting from the valence-band top, the study from r²SCAN's energies, in the same gap, has (+1/−1) at 4.73 eV.", "At a charge of +1, it has 1 O at 1.04 Å. At a charge of −1, it has 3 Ga at 1.66 to 1.99 Å.", "HSE06 often makes so wide a gap too narrow, by a few tenths of an eV or, in the widest, by over 2 eV, so levels may lie further from one edge or both than is given, and one just inside the true gap may be missed.", "Another form of this crystal is 3 meV per atom lower, so this one may be unstable to a distortion that this supercell can't hold."]}, "run_times": {"this_property": ["Our DFT code, r²SCAN single point (40 atoms, 24 k-points): 20 s on 4 vCPUs (AMD EPYC).", "Our DFT code, HSE06 single point with band energies (40 atoms, 16 k-points, bands at 1 k-point): 2.2 min on 16 vCPUs (AMD EPYC).", "Our DFT code, r²SCAN single point with band energies (40 atoms, 54 k-points, bands at 4 k-points): 14 s on 16 vCPUs (AMD EPYC).", "Our DFT code, r²SCAN DFPT Γ-point phonons, permittivity and Born charges with their ground state (40 atoms, 24 k-points, further k-points of its own for the field's response): 2.5 min on 16 vCPUs (AMD EPYC).", "pydefect, finite-size charge corrections, 19 runs: 2 to 3 s each on 4 vCPUs (AMD EPYC), summing to 51 s.", "Its runs, timed or not, include those on the perfect crystal, and the semilocal search for the defect's structures."]}}